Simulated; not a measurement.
{"formula": "Mn2MoGe", "space_group": "I4/mmm", "property": "relaxed structure and formation energy", "method": {"name": "r²SCAN", "program": "dft", "known_error": "On magnetic metals in our tests, it missed measured formation enthalpies by 0.08 eV per atom and volumes by 2% on average. Its competing phases and elements may have used any of our builds. Put on one zero, their energies agreed within 0.13 meV per atom in nine of ten, but about one magnetic run in fifty ended in another state."}, "notes": ["A learned potential took the relaxation's first steps, and DFT finished it. No distortion of lower symmetry was looked for, except any that an order of spins or orbitals brings, so the crystal may be unstable against one.", "The hull is built from a list of measured and predicted phases of these elements, in the same method. Most of those were relaxed by a learned potential and then loosely by DFT, which in a few left the potential's cell as it was.", "In our tests the cohesive energies of 22 transition metals missed by 0.4 eV per atom on average, and a compound carries its elements' errors in proportion.", "The states at the Fermi level are averaged over about 0.1 eV.", "Our list of phases has no other structure of this formula, so none was compared.", "r²SCAN can give a metal moments that are too large, or that the real one lacks, and can choose the wrong order.", "r²SCAN's large moments on Mn made several metals' volumes over 5% too large in our tests."], "caution": "Some of these results are doubtful; see the notes after them.", "structure": {"cell": {"a": 3.727, "c": 8.207}, "sites": [["Mn", "4d", 0, 0.5, 0.25], ["Mo", "2a", 0, 0, 0], ["Ge", "2b", 0, 0, 0.5]], "relaxed_in": "r²SCAN", "before_relaxation": {"source": "a calculated one from the Alexandria database", "space_group": "Fm-3m", "cell": {"a": 5.874}, "sites": [["Mn", "8c", 0.25, 0.25, 0.25], ["Mo", "4a", 0, 0, 0], ["Ge", "4b", 0.5, 0.5, 0.5]]}}, "values": {"formation_energy_eV_per_atom": -0.045, "energy_above_hull_meV_per_atom": 109, "cohesive_energy_eV_per_atom": 4.04, "band_gap_eV": 0.0, "states_at_fermi_level_per_eV_per_atom": 0.51, "unenhanced_sommerfeld_coefficient_mJ_per_K2_per_mol_of_atoms": 1.19, "density_g_per_cm3": 8.11, "volume_Å3_per_atom": 14.25, "magnetic_order": "antiferromagnetic", "kind_of_order_is_decided_in_this_method": true, "net_moment_μB_per_formula_unit": 0.0, "dimensions_of_bonding": 3, "is_polar": false, "nearest_neighbours_Å": {"Mn–Mn": 2.64, "Mo–Ge": 2.64}, "neighbours": {"Mn": "4 Mn at 2.64 Å, 4 Mo at 2.77 Å and 4 Ge at 2.77 Å [cuboctahedron]", "Mo": "4 Ge at 2.64 Å and 8 Mn at 2.77 Å [cuboctahedron]", "Ge": "4 Mo at 2.64 Å and 8 Mn at 2.77 Å [cuboctahedron]"}, "shortest_distances_of_other_pairs_Å": {"Mo–Mo": 3.73, "Ge–Ge": 3.73}, "lowest_mixture_of_other_formulas": [{"formula": "Mn5Ge2", "space_group": "Ibam", "share_of_atoms": 0.389, "formation_energy_eV_per_atom": -0.169, "structure_is_from": "the Materials Project"}, {"formula": "Mo3Ge", "space_group": "Pm-3n", "share_of_atoms": 0.333, "formation_energy_eV_per_atom": -0.155, "structure_is_from": "the Materials Project"}, {"formula": "Mn4Ge", "space_group": "I4/m", "share_of_atoms": 0.278, "formation_energy_eV_per_atom": -0.132, "structure_is_from": "our own calculations"}], "energy_above_that_mixture_meV_per_atom": 109}, "notes_on_the_results": {"notes": ["In a separate calculation of its elastic constants at 0 K, a strain lowered the structure's energy, so it came out mechanically unstable. These values are for it undistorted.", "The crystal's relaxation began in space group Fm-3m with 4 atoms in the primitive cell, and didn't keep that symmetry.", "The formation energy is relative to antiferromagnetic δ-Mn (lower in r²SCAN than its usual form), bcc Mo and diamond Ge.", "Against the structure on which the magnetic orders were first compared, the lowest one's relaxation strains the crystal by up to 24.9%."]}, "run_times": {"relaxation_and_ground_state": ["The learned potential PET-OMat, first guess at the structure, which DFT may not use (4 atoms): 10 s on 4 vCPUs (AMD EPYC).", "r²SCAN single point, 5 runs (4 atoms, spin-polarised): from 7 s (6×6×6 k-mesh) to 14 s (864 k-points, light settings) on 4 vCPUs (AMD EPYC), summing to 47 s.", "r²SCAN relaxation, 2 runs (4 atoms, spin-polarised): 8 s (9×9×9 k-mesh, 5 steps) and 9 s (8×8×8 k-mesh, 6 steps) on 4 vCPUs (AMD EPYC).", "r²SCAN relaxation, 9 runs (spin-polarised): from 8 s (4 atoms, 16×16×16 k-mesh, 4 steps) to 20 s (8 atoms, 360 k-points, 13 steps) on 16 vCPUs (AMD EPYC), summing to 1.8 min.", "r²SCAN single point, 23 runs (spin-polarised): from 4 s (4 atoms, 9×9×9 k-mesh, light settings) to 28 s (8 atoms, 810 k-points) on 4 vCPUs (AMD EPYC), summing to 5.6 min.", "r²SCAN single point with band energies (8 atoms, 768 k-points, bands at 198 k-points, spin-polarised): 11 s on 16 vCPUs (AMD EPYC).", "Together these used 59 vCPU-minutes."]}}